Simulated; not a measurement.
{"formula": "Y2MoO3(SeO3)3", "space_group": "P-1", "property": "refractive index and optical absorption", "method": {"name": "r²SCAN by independent particles, moved to HSE06's gap, without excitons, local fields, phonons or spin–orbit coupling", "program": "dft", "known_error": "In our tests on 54 crystals with direct gaps over 1.2 eV, it missed the refractive index measured below the gap by 3% on average, while Abbe numbers were about a quarter too high, and absorption near the edge was often only half the measured."}, "notes": ["The onsets share the error of HSE06's gap. In our tests on 35 oxides of early transition metals to which it gave over 4 eV, HSE06's gap was always wider than the measured one, mostly an edge of absorption, by 1.0 eV on average.", "Coordinates of k are in the reciprocal axes of the conventional cell.", "The remaining notes are on the crystal's structure and ground state.", "In a wide-gap oxide of Ti, V, Nb, Ta, Mo or W, the gap in r²SCAN is typically 0 to 15% below the measured edge of absorption, by our tests."], "values": {"refractive_index_at_long_wavelengths": 2.04, "electronic_permittivity": 4.17, "refractive_index_at_589_nm": 2.09, "refractive_index_at_589_nm_by_polarisation": {"at 36° from a": 2.01, "nearly perpendicular to the ab plane": 2.09, "at 39° from b": 2.18}, "birefringence_at_long_wavelengths": 0.151, "birefringence_at_589_nm": 0.178, "abbe_number": 27, "onset_of_direct_absorption_at_1_per_μm_eV": 4.25, "onset_above_band_gap_eV": 0.06, "onset_of_direct_absorption_at_10_per_μm_eV": 4.42, "direct_absorption_at_589_nm_per_μm": 0, "efficiency_of_an_ideal_solar_cell_0.5_μm_thick_by_direct_absorption_percent": 0.0}, "structure": {"cell": {"a": 6.513, "b": 7.086, "c": 10.783, "alpha": 84.84, "beta": 73.19, "gamma": 86.46}, "sites": [["Y", "2i", 0.2027, 0.1825, 0.1686], ["Y", "2i", 0.2676, 0.3608, 0.4909], ["Mo", "2i", 0.2782, 0.1077, 0.7946], ["Se", "2i", 0.2026, 0.6604, 0.2167], ["Se", "2i", 0.2123, 0.8599, 0.5064], ["Se", "2i", 0.3424, 0.6368, 0.8578], ["O", "2i", 0.0402, 0.1916, 0.393], ["O", "2i", 0.0593, 0.8723, 0.1959], ["O", "2i", 0.0816, 0.6001, 0.3816], ["O", "2i", 0.1, 0.4996, 0.149], ["O", "2i", 0.1775, 0.8287, 0.8208], ["O", "2i", 0.2133, 0.1665, 0.9549], ["O", "2i", 0.2817, 0.0381, 0.5831], ["O", "2i", 0.3062, 0.3255, 0.7011], ["O", "2i", 0.3585, 0.662, 0.5403], ["O", "2i", 0.4269, 0.3453, 0.2706], ["O", "2i", 0.4499, 0.7282, 0.9617], ["O", "2i", 0.4533, 0.9752, 0.2323]], "relaxed_in": "r²SCAN", "starting_structure": "a measured one from the Crystallography Open Database"}, "ground_state": {"method": "r²SCAN", "program": "dft", "energy_above_hull_meV_per_atom": 0, "magnetic_order": "none"}, "notes_on_the_results": {"notes": ["Every transition is moved up by 0.97 eV, which makes the least direct gap 4.25 eV, as in HSE06. The band gap in HSE06 is 4.18 eV, and without phonons nothing is absorbed between the two.", "The transition across r²SCAN's least direct gap, at a point near k = (−0.28, 0.3, 0.17), is weak: its Kane energy 2|p|²/m is 0.18 eV, as a mean over polarisations. The first transition at that point whose mean Kane energy is 1 eV or more lies 2.43 eV higher.", "Some polarisation reaches 1 per μm at 4.25 eV, and at 4.44 eV all of them do, a spread of 0.19 eV. The first polarisation lies at 46° from a and the last at 57° from a, 84° apart.", "Up to 11 eV, the mean ε₂, smoothed, has peaks of 2.1 at 4.7 eV and 5.0 at 8.6 eV."]}, "run_times": {"this_property": ["HSE06 single point with band energies (36 atoms, 12 k-points, bands at 8 k-points): 53 s on 16 vCPUs (AMD EPYC).", "r²SCAN single point with independent-particle optics, 2 runs (36 atoms, 36 k-points): 22 s (1 k-point for the optics, 86 empty bands) and 10 min (134 empty bands) on 16 vCPUs (AMD EPYC).", "Together these used 3.1 vCPU-hours."]}}